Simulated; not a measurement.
{"formula": "ZnZr4N2S", "space_group": "P-6m2", "property": "plasma frequency and Fermi velocity", "method": {"name": "r²SCAN", "program": "The DFT code and BoltzTraP2 26.3.1", "known_error": "In our tests on 28 metals, its plasma frequencies missed the measured ones by 13% in the median and were mostly too high, most of all in the magnets Fe and FeSn, at 1.7 and 2.6 times the measured."}, "notes": ["BoltzTraP2 interpolated the bands from 320 irreducible k-points. The sums over the Fermi surface are at 300 K, without spin–orbit coupling. The plasma frequency is Drude's, unscreened. All electrons are taken to have one mean free path λ, which isn't calculated. Correlations that make electrons heavier are left out."], "structure": {"cell": {"a": 3.332, "c": 12.949}, "sites": [["Zn", "1a", 0, 0, 0], ["Zr", "2g", 0, 0, 0.3601], ["Zr", "2h", "1/3", "2/3", 0.171], ["N", "2i", "2/3", "1/3", 0.2614], ["S", "1d", "1/3", "2/3", 0.5]], "relaxed_in": "r²SCAN", "starting_structure": "a calculated one from the Open Quantum Materials Database"}, "values": {"plasma_frequency_eV": 2.9, "rms_fermi_velocity_1e5_m_per_s": 4.09, "resistivity_times_mean_free_path_1e-16_ohm_m2": 25.9, "lowest_plasma_frequency_eV": 2.63, "highest_plasma_frequency_eV": 3.03, "resistivity_times_mean_free_path_along_best_axis_1e-16_ohm_m2": 23.7, "resistivity_times_mean_free_path_along_worst_axis_1e-16_ohm_m2": 31.7}, "ground_state": {"method": "r²SCAN", "program": "dft", "energy_above_hull_meV_per_atom": 88, "magnetic_order": "none"}, "notes_on_the_results": {"notes": ["The plasma frequency is 3.03 eV in the ab plane and 2.63 along c, with a root mean square of 2.90. On their own k-mesh, these sums have 0.30 states per eV and atom at the Fermi level.", "The resistivity times λ is 23.7 × 10⁻¹⁶ Ω m² in the ab plane and 31.7 along c, with a harmonic mean of 25.9."]}, "run_times": {"this_property": ["r²SCAN single point with band energies, 2 runs (8 atoms, 432 k-points): 17 s (bands at 72 k-points) and 23 s (bands at 132 k-points) on 4 vCPUs (AMD EPYC).", "r²SCAN single point with band energies, 3 runs (8 atoms, 432 k-points, bands at 320 k-points): 9 to 13 s each on 16 vCPUs (AMD EPYC), summing to 34 s.", "BoltzTraP2, band interpolation and Boltzmann transport, 3 runs (8 atoms, 5 bands): from 3 s (132 irreducible k-points) to 4 s (320 irreducible k-points) on 4 vCPUs (AMD EPYC), summing to 11 s.", "Together these used 12 vCPU-minutes."]}}